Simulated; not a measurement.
{"formula": "AgBiSe2", "space_group": "I4_1/amd", "property": "refractive index and optical absorption", "method": {"name": "r²SCAN+rVV10 by independent particles, moved to HSE06's gap, without excitons, local fields, phonons or spin–orbit coupling", "program": "dft"}, "notes": ["Coordinates of k are in the reciprocal axes of the conventional cell.", "The remaining notes are on the crystal's structure and ground state.", "r²SCAN+rVV10 puts Cu's and Ag's filled d levels too high, so such a compound's gap is typically 0.6 to 1.1 eV too narrow, and can close."], "caution": "Some of these results are doubtful; see the notes after them.", "values": {"refractive_index_at_589_nm": null, "onset_of_direct_absorption_at_1_per_μm_eV": null}, "structure": {"origin_choice": 2, "cell": {"a": 5.792, "c": 11.713}, "sites": [["Ag", "4a", 0, 0.75, 0.125], ["Bi", "4b", 0, 0.25, 0.375], ["Se", "8e", 0, 0.25, 0.124]], "relaxed_in": "r²SCAN+rVV10", "starting_structure": "a calculated one from the Materials Project"}, "ground_state": {"method": "r²SCAN+rVV10", "program": "dft", "energy_above_hull_meV_per_atom": 46, "magnetic_order": "none"}, "notes_on_the_results": {"notes": ["The unshifted direct gap is under 0.15 eV. The dipoles grow as one over that gap, and a shift doesn't shrink them, so the absorption near the edge can be far too high. So none of the figures in these notes is given as a value.", "Optical spectrum by independent particles, in the DFT code with r²SCAN+rVV10, without excitons, local fields, phonons or spin–orbit coupling. Every transition is moved up by 0.31 eV, which makes the least direct gap 0.39 eV, as in HSE06. That is also its band gap.", "The transition across r²SCAN+rVV10's least direct gap, at a point near k = (0.54, 0.46, 0.26), is weak: its Kane energy 2|p|²/m is 0.94 eV, as a mean over polarisations (1.0 across c and 0.81 along c). The first one at that point whose mean Kane energy is 1 eV or more lies 0.57 eV higher. But absorption is strong just above that gap, from transitions at other k-points, so this one doesn't describe the edge, which is given no Kane energy.", "Averaged over polarisations, absorption reaches 1 per μm (10⁴ cm⁻¹) at 0.39 eV, which is 0.01 eV above the band gap of 0.39 eV, and 10 per μm at 0.46 eV. At 589 nm (2.10 eV) it is 60 per μm.", "Up to 7 eV, the mean ε₂, smoothed by 0.1 eV, has peaks of 50 at 0.7 eV and 30 at 2.8 eV.", "With the ions held, the mean permittivity is 47.39 in the static limit, for a long-wave index of 6.88 and a birefringence of 2.711. At 589 nm the mean refractive index is 4.38 (4.24 across c and 5.37 along c), with a birefringence of 1.135. That photon's energy lies above the direct gap, so the index there is the real part of a complex one, and can change fast with the wavelength. The mean index doesn't rise from 656 nm to 486, where it is 4.57 and 4.21, so it has no Abbe number.", "Sunlight (AM1.5G) offers 67.1 mA/cm² above the band gap of 0.39 eV, of which a film 500 nm thick on a mirror, with no reflection at its front, absorbs 67.0. With only the radiative loss of a perfect absorber with that gap, the film's efficiency would be 9.0%.", "The shift exceeds the gap that it corrects, so the strength of the absorption near the edge is uncertain. With Bi, spin–orbit coupling could lower the edge by anything from almost nothing to about 1.2 eV, and no value from this spectrum is corrected for that. If p, d or f levels of Bi form a band edge, spin–orbit coupling mixes them, which can brighten a weak or forbidden transition, though not one that parity forbids.", "The remaining notes are on the crystal's structure and ground state.", "The crystal lies 46 meV per atom above another structure of this formula, one from the Materials Project in space group R-3m.", "Spin–orbit coupling takes the ground state's density of states at the Fermi level from 0.00 to 0.04 per eV per atom."], "on_the_method": {"known_error": "Our tests don't cover a spectrum that fails its checks."}}, "run_times": {"this_property": ["HSE06 single point with band energies, 4 runs (8 atoms, 75 k-points): from 20 s (bands at 7 k-points) to 24 s (bands at 9 k-points) on 16 vCPUs, summing to 84 s.", "HSE06 single point (8 atoms, 75 k-points): 16 s on 16 vCPUs (AMD EPYC).", "r²SCAN+rVV10 single point with independent-particle optics (8 atoms, 200 k-points, 100-point k-mesh for the optics, 103 bands, k·p interpolation between the k-points): 45 s on 4 vCPUs (AMD EPYC).", "r²SCAN+rVV10 single point with independent-particle optics (8 atoms, 200 k-points, 1 k-point for the optics, 11 empty bands): 19 s on 4 vCPUs (AMD EPYC).", "Together these used 31 vCPU-minutes."]}}